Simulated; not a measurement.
{"property": "formation energy and charge levels of a defect in a 2D semiconductor or insulator", "host": "monolayer WS₂ (2H)", "formula": "WS2", "defect": "a vacancy on a site of S", "symbol": "v_S", "series": ["Atoms on a site of S, in monolayer WS₂, with what is put in changing", "Monolayers with a vacancy on the site of an anion, with the host changing", "v_S in monolayer WS₂, with the biaxial strain changing"], "method": "Plane-wave PAW DFT in our DFT code, on a free-standing monolayer that repeats only in its plane, with no symmetry and no vibrations. r²SCAN+rVV10 made 55 rough relaxations in a cell of 48 sites at one k-point, from different sites, remade bonds, random moves and net spins, and from the lowest neutral shapes among 120 relaxations in the learned potential PET-MAD and in another. r²SCAN+rVV10 relaxed the lowest few at each charge in the main cell of 108 sites at Γ, and HSE06, which has no dispersion here, relaxed the lowest few of those, and each charge's shape at the next. r²SCAN+rVV10 also tried HSE06's lowest. rev-vdW-DF2 relaxed only r²SCAN+rVV10's lowest, or failing that HSE06's. Each of these three functionals has its own lattice, which is held. Forces were brought under 0.025 eV/Å. The charges from −2 to +2 were tried. The screened hybrid is a single point on HSE06's structure. It is r²SCAN with a share of exact exchange that follows the sheet's calculated screening, from 7% at short range to 100% at long range. Spin–orbit coupling is only in the values that name it, which are single points with any moment along the normal. Each listed charge's lowest state in the main cell was tested by our DFT code's search for lower electronic states. A charged cell is corrected to a lone defect by our own form of the dielectric-slab correction (after Komsa and others, Phys. Rev. X 4, 031044), with r²SCAN+rVV10's static polarisabilities and the far atoms' potentials. The large cell has 243 sites.", "lab_check_and_known_error": "This kind missed its lab check for levels, sites and ionisation energies, and passed it for the type of doping. The levels were measured by tunnelling in Mo and W dichalcogenides on substrates, while these sheets are free, and are themselves uncertain by 0.1 to 0.35 eV. With spin–orbit shifts added, HSE06's one-electron levels missed 21 measured depths by 0.30 eV on average (14% of the gap, against a mark of 10%), mostly by being shallower, and ordered 87% of clearly different pairs rightly. Its charge transition levels missed 12 by 0.29 eV (15%), the screened hybrid's by 0.27 (14%), and both ordered only 55% rightly. HSE06 had the measured type of doping in 24 of 26 cases, and the site, shape or spin in 10 of 14, some of them measured on thicker crystals, and two hosts' ionisation energies missed by 3% on average. Before doubtful measurements were set aside those were 25 of 29, 10 of 15 and, for three hosts, 6%. No formation energy was checked against a measurement. In r²SCAN+rVV10, and mostly in Mo and W dichalcogenides, a cell about twice as large moved formation energies and levels by 0.02 eV on average (under 1% of the mean energy or gap), though a shallow carrier's can move by 0.2. In that functional VASP repeated 49 formation energies to 0.02 eV on average (0.7% of their mean size), and 99 levels to under 0.01 eV (0.3% of the gap). In 59 cases from across this kind, a search with three times the starts found an HSE06 state that was over 0.1 eV lower (4% of a typical gap) at 10 of 195 charges, by up to 0.85 eV, though at none in a Mo or W dichalcogenide.", "definitions": "A defect counts as named while its guests stay near their sites and no other atom leaves its own by most of a bond. Other defects of the same atoms, such as swaps, weren't searched in full. Charge transition levels are thermodynamic, between the lowest shapes and spins found at each charge, and include the weakly screened energy of charging a sheet in vacuum. Of the band gaps, only the screened hybrid's and G₀W₀'s have that energy too, so a level just beyond another method's edge (a negative depth) can be inside a free sheet's gap. The screened hybrid's depths can be a few tenths of an eV too large, as its gap is mostly wider than G₀W₀'s and lacks spin–orbit coupling. A substrate or a dielectric would narrow the gap, and make donors and acceptors shallower. A carrier spreads over the cell if its mean weight on the outer half of the atoms is over 60% of that on all. A charge that is only such a carrier isn't counted, and a method that doesn't hold a charge has no value for its levels. A defect that is positive at mid-gap acts as a donor, and one that is negative as an acceptor, while a neutral one may still be a deep trap. There two charges are given where a level lies within 0.1 eV, and a neutral defect's spread carrier counts as given up. The screening length is 2π times the in-plane polarisability. One-electron levels are Kohn–Sham eigenvalues above that method's valence band, aligned by the far atoms with no charge correction. They're among the ten bands on either side of the last filled one, less those that spread over the cell. Without spin or spin–orbit coupling each holds two electrons. HSE06's solid reservoirs have r²SCAN+rVV10's cells, which are scaled to its own minimum unless they hold layers, chains or molecules. In a limit that is rich in one of the host's elements, the monolayer sets the other's, and no further compound is considered. A method in which the monolayer is unstable against its elements has no such limits. Heights count from the bent sheet, and nearest atoms are in Å from the defect's middle, with z along the normal. Moments are Hirshfeld's. A small v is a vacancy.", "notes": ["At the charge +2, r²SCAN+rVV10 didn't hold a further hole at the defect.", "At the charge +1, r²SCAN+rVV10 didn't hold a further hole at the defect.", "In r²SCAN+rVV10 the level to the charge -2 lies well inside the conduction band, and isn't listed."], "host_values": {"lattice_constants_Å": {"HSE06": [3.159], "r²SCAN+rVV10": [3.17], "rev-vdW-DF2": [3.173]}, "bonds_in_HSE06_Å": {"W–S": [2.4]}, "band_gap_eV": {"HSE06": 2.36, "screened hybrid": 2.93, "r²SCAN+rVV10": 1.97, "rev-vdW-DF2": 1.86, "r²SCAN+rVV10 with spin–orbit coupling": 1.71, "G₀W₀ from r²SCAN, on HSE06's structure": 2.7}, "valence_band_from_the_vacuum_eV": {"HSE06": -6.11, "screened hybrid": -6.43, "r²SCAN+rVV10": -5.95, "rev-vdW-DF2": -5.93, "r²SCAN+rVV10 with spin–orbit coupling": -5.72}, "static_screening_length_in_r²SCAN+rVV10_Å": 37.7, "formation_energy_eV_per_formula_unit": {"HSE06": -2.74, "r²SCAN+rVV10": -2.55, "rev-vdW-DF2": -2.49}}, "formation_energy_when_neutral_eV": {"from α-S": {"HSE06": 3.06, "r²SCAN+rVV10": 3.1, "rev-vdW-DF2": 2.95, "r²SCAN+rVV10 in the large cell": 3.09}, "W-rich": {"HSE06": 1.68, "r²SCAN+rVV10": 1.82, "rev-vdW-DF2": 1.7}, "S-rich": {"HSE06": 3.06, "r²SCAN+rVV10": 3.1, "rev-vdW-DF2": 2.95}}, "charge_with_the_Fermi_level_at_mid_gap": {"HSE06": "0", "screened hybrid": "0", "r²SCAN+rVV10": "0", "rev-vdW-DF2": "0"}, "charges_stable_within_the_gap": {"HSE06": [0, -1], "screened hybrid": [0, -1]}, "charge_transition_levels": [{"transition": "(0/-1)", "from_the_vacuum_eV": {"HSE06": -4.1, "screened hybrid": -4.14, "r²SCAN+rVV10": -4.14, "rev-vdW-DF2": -4.17, "r²SCAN+rVV10 with spin–orbit coupling": -4.14, "r²SCAN+rVV10 in the large cell": -4.14}, "above_the_valence_band_eV": {"HSE06": 2.01, "screened hybrid": 2.29, "r²SCAN+rVV10": 1.81, "rev-vdW-DF2": 1.76, "r²SCAN+rVV10 with spin–orbit coupling": 1.58, "r²SCAN+rVV10 in the large cell": 1.81}, "below_the_conduction_band_eV": {"HSE06": 0.35, "screened hybrid": 0.64, "r²SCAN+rVV10": 0.16, "rev-vdW-DF2": 0.1, "r²SCAN+rVV10 with spin–orbit coupling": 0.13, "r²SCAN+rVV10 in the large cell": 0.16}}], "agreement_of_the_methods": "HSE06, r²SCAN+rVV10 and rev-vdW-DF2 agree on the sign of the formation energy from the elements, and span 0.15 eV, or 5% of the largest. HSE06, screened hybrid, r²SCAN+rVV10 and rev-vdW-DF2 agree on its charge at mid-gap. From the vacuum, the 4 functionals' (0/-1) levels span 0.07 eV, or 3% of HSE06's gap.", "states": [{"charge": 0, "method": "HSE06", "net_spin_μB": 0, "structure": "A site of S is empty, and around it W–W is 3.02 Å, against 3.16 Å in the perfect sheet.", "one_electron_levels_in_the_gap_eV": {"HSE06": ["1.97 (×2): empty, 68% on W, 32% on S"], "r²SCAN+rVV10 with spin–orbit coupling": ["1.22 (×2): empty", "1.42 (×2): empty"]}, "nearest_atoms": ["W 0.00 -1.74 -0.11", "W -1.51 0.87 -0.11", "W 1.51 0.87 -0.11", "S 1.53 2.65 1.49", "S -3.06 0.00 1.49", "S -1.53 2.65 1.49", "S 1.53 -2.65 1.49", "S 3.06 0.00 1.49", "S -1.53 -2.65 1.49", "S 0.00 0.00 -1.72"]}, {"charge": -1, "method": "HSE06", "net_spin_μB": 1, "structure": "A site of S is empty, and around it W–W is 2.99 (×2) and 3.15 Å, against 3.16 Å in the perfect sheet.", "largest_moments_μB": ["W 0.42", "W 0.42", "W -0.06"], "one_electron_levels_in_the_gap_eV": {"HSE06": ["1.30: up, filled, 68% on W, 32% on S", "2.33: up, empty, 74% on W, 26% on S", "0.16: down, filled, 67% on W, 33% on S"], "r²SCAN+rVV10 with spin–orbit coupling": ["1.12: filled", "1.62: empty", "1.68: empty"]}, "charge_correction_eV": 0.79, "nearest_atoms": ["W 0.00 -1.70 -0.09", "W -1.57 0.84 -0.15", "W 1.57 0.84 -0.15", "S -1.54 -2.63 1.50", "S 1.54 -2.63 1.50", "S 1.54 2.62 1.47", "S -1.54 2.62 1.47", "S 3.08 -0.01 1.49", "S -3.08 -0.01 1.49", "S 0.00 0.02 -1.73"]}], "run_times": ["r²SCAN+rVV10 single point in our DFT code (48 atoms): 13 s on 4 vCPUs (AMD EPYC).", "r²SCAN+rVV10 rough relaxations of the search, up to eight in turn, in our DFT code, 16 runs (47 atoms): 16 to 476 s each on 4 vCPUs (AMD EPYC, Intel Xeon).", "relaxations with a learned potential, and not DFT (47 atoms): 11 s on one shared H100.", "relaxations with the learned potential PET-MAD, and not DFT (47 atoms): 179 s on 16 vCPUs (AMD EPYC).", "r²SCAN+rVV10 single point in our DFT code, 4 runs (107 to 108 atoms): 21 to 45 s each on 16 vCPUs (AMD EPYC).", "r²SCAN+rVV10 relaxation in our DFT code, 6 runs (107 atoms): 28 to 217 s each on 16 vCPUs (AMD EPYC, Intel Xeon).", "HSE06 single point in our DFT code (108 atoms): 15 s on one H200.", "HSE06 relaxation in our DFT code, 2 runs (107 atoms): 12 to 27 s each on one H200.", "HSE06 search for a lower electronic state in our DFT code, 2 runs (107 atoms): 30 to 41 s each on one H200.", "r²SCAN+rVV10 search for a lower electronic state in our DFT code, 2 runs (107 atoms): 120 to 157 s each on 16 vCPUs (AMD EPYC).", "screened hybrid single point in our DFT code (108 atoms): 20 s on one H200.", "screened hybrid single point with a search for a lower electronic state in our DFT code (107 atoms): 33 s on one H200.", "rev-vdW-DF2 single point in our DFT code (108 atoms): 19 s on 16 vCPUs (AMD EPYC).", "rev-vdW-DF2 relaxation with a search for a lower electronic state in our DFT code, 2 runs (107 atoms): 37 to 121 s each on 16 vCPUs (AMD EPYC).", "r²SCAN+rVV10 spin–orbit single point in our DFT code (108 atoms): 9 s on one H200.", "r²SCAN+rVV10 spin–orbit single point with a search for a lower electronic state in our DFT code, 2 runs (107 atoms): 15 to 30 s each on one H200.", "r²SCAN+rVV10 single point in our DFT code (243 atoms): 12 s on one H100.", "r²SCAN+rVV10 relaxation in our DFT code (242 atoms): 15 s on one H100.", "screened hybrid single point with a search for a lower electronic state in our DFT code (107 atoms): 94 s on one H100.", "r²SCAN+rVV10 relaxation in our DFT code (242 atoms): 21 s on one H200."]}